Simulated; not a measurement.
{"formula": "Rb2GaAlSe4", "space_group": "Fddd", "property": "spin–orbit splittings at the band edges", "method": {"name": "r²SCAN with spin–orbit coupling", "program": "dft", "known_error": "In our tests on 11 semiconductors with no atom heavier than tellurium, r²SCAN's split-off energies were typically 5% under the measured ones (in Carrier and Wei, arXiv:cond-mat/0403409), while its gaps are usually too narrow, and its spin splittings have had only one test against measurement (Sakano et al., arXiv:1205.3005)."}, "notes": ["The bands, and so the gap, were made self-consistent with spin–orbit coupling, with no atom moved.", "The crystal has an inversion, which with time reversal keeps every level twofold, so no band's spins are split.", "Coordinates of k are in the reciprocal axes of the conventional cell.", "The remaining notes are on the crystal's structure and ground state.", "The gap in r²SCAN+rVV10 is typically 20 to 30% too narrow, by our tests."], "values": {"r²SCAN_gap_without_the_coupling_eV": 2.81, "r²SCAN_gap_with_the_coupling_eV": 2.81, "valence_top_at": "Γ", "conduction_bottom_at": "near k = (0.31, 0.99, 0.99)", "valence_spin_splitting_meV": 0, "valence_spin_splitting_coefficient_α_eV_Å": 0, "conduction_spin_splitting_meV": 0, "conduction_spin_splitting_coefficient_α_eV_Å": 0}, "structure": {"origin_choice": 2, "cell": {"a": 6.016, "b": 13.684, "c": 24.084}, "sites": [["Rb", "16g", 0.125, 0.125, 0.4444], ["Ga", "8a", 0.125, 0.125, 0.125], ["Al", "8b", 0.125, 0.125, 0.625], ["Se", "32h", 0.1216, 0.278, 0.9298]], "relaxed_in": "r²SCAN+rVV10", "starting_structure": "a calculated one from the Alexandria database"}, "ground_state": {"method": "r²SCAN+rVV10", "program": "dft", "energy_above_hull_meV_per_atom": 40, "magnetic_order": "none"}, "notes_on_the_results": {"notes": ["Without the coupling, neither edge is a threefold level that lies clear of the other bands, so no split-off energy is given."]}, "run_times": {"this_property": ["r²SCAN single point, 2 runs (16 atoms): 9 s (20 k-points) and 21 s (80 k-points) on 4 vCPUs (Intel Xeon).", "r²SCAN single point with band energies (16 atoms, 20 k-points, bands at 45 k-points): 15 s on 16 vCPUs (Intel Xeon).", "r²SCAN single point with band energies, 2 runs (16 atoms, 20 k-points): 15 s (bands at 15 k-points) and 16 s (bands at 19 k-points) on 4 vCPUs (Intel Xeon).", "r²SCAN+SOC single point with band energies (16 atoms, 20 k-points, with a search for the band edges over many further k-points): 58 s on 16 vCPUs (Intel Xeon).", "Together these used 24 vCPU-minutes."]}}